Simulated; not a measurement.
{"title": "NH₃ forming from NH₂ and a neighbouring NH, on bare TiN(100) (after 3 HBr)", "sort": "an anion's removal by a neighbour's proton", "process": "chemical etching, by neutral molecules or atoms in a vacuum, with no ions, light or solvent", "equation": "*NH₂ + *NH → *N + NH₃(g)", "notation": "A star marks an atom that is bound to the rest of the solid, a dot a dangling bond, and (g) one molecule or atom in the gas.", "surface": "bare TiN(100). The surface had already been through *Ti + *N + HBr(g) → *Ti–Br + *N–H. Then came *Ti + *NH + HBr(g) → *Ti–Br + *NH–H. Then came *Ti + *N + HBr(g) → *Ti–Br + *N–H. Each earlier step gave the lowest such product that a search found, whatever its barrier. Their halogens were then tried in other places nearby, which gave the lower form from which the energies count. Paths were sought from the form before that move.", "series": [{"series": "An anion takes a neighbour's proton and leaves (the earlier steps: 3 × HBr)", "what_changes": "the surface and its site", "here": "bare TiN(100); NH₂"}], "method": {"slab": "The slab was cut from the bulk crystal, with 4 atomic layers. The lowest 2 are held at the bulk's places. For this record DFT relaxed all but the 52 held atoms of the slab's 110 (Ti₅₂N₅₂H₃Br₃), in a periodic cell of 10.77 by 10.77 Å at 90° (1.16 nm²) that is 22.5 Å high.", "dft": "Plane-wave PAW DFT, with a cutoff of 510 eV (around which the plane waves fade out), a 3×3 mesh of k-points centred on Γ, Gaussian smearing of 0.2 eV and a dipole correction. Each gas is one molecule in a box, at the same cutoff. Structures were converged on r²SCAN+rVV10's own forces, to 0.03 eV/Å unless a doubt says otherwise, by our optimiser, in which a learned potential only chooses the next point. Each energy is then a single point with a search for lower electronic states, magnetic ones included. The values in rev-vdW-DF2 and RPBE are such single points on r²SCAN+rVV10's structures, and not those methods' own minima or saddles. RPBE has no dispersion term, so can put a state that dispersion binds, as it does a large adsorbed molecule, far too high.", "search": "Paths were searched with the potential PET-MAD (PET-MAD-S 1.6, learned from r²SCAN without spin), with D3(BJ) added. From 1 choice of reacting atoms it relaxed 97 poses with the bonds half made, tried to climb from 3 of them to saddles, and drove the bonds from 10 other starts, and found 13 paths, repeats included. 5 of the lowest paths were then tried in DFT. The record gives the lowest, preferring those without side reactions. Each saddle has a negative curvature in DFT, and was followed down on both sides. A lower path, or another reaction altogether, may exist. Beside those counts, a second search from 22 new starts, with another learned potential, offered DFT two further paths. The lowest product was also sought by a second search, from new starts.", "zero_point_terms": "They are harmonic, from the vibrations of 16 atoms at and around the reacting bonds, with all the others held.", "warnings": "The optimiser's points go through the program's interface for dynamics, which can warn of a trajectory's energy whenever the search jumps to an unrelated structure. A real change of electronic state at a given structure shows against its single point, and is then listed as a doubt."}, "known_errors": ["This sort of step hasn't been checked against measurements. Where 17 saddles from the same search were set against experiments, mostly for small molecules on silicon and metals, r²SCAN+rVV10's energy from the gas was off by 0.38 eV on average (70% of their mean size), and too low in 16. In a related check of 14 measured bonds of H, O, Cl and I atoms to metals, r²SCAN+rVV10 overbound by a mean 12% (28% in the four with a halogen), where RPBE erred by 5%.", "In a random 44 steps with a whole barrier, a harder search from another seed moved that by a mean 0.04 eV (3%), and lowered no highest saddle by over 0.05 eV, but in two it found only a barrier 0.3 or 0.5 eV (5 or 48%) higher. Of eight with a partial or stray path, it lowered one by 1.05 eV (75% of those barriers' mean). Of 11 with no barrier, it gave a saddle in one. ", "Energies are electronic ones, extrapolated to no smearing, with no zero-point, thermal or entropy terms and no spin–orbit coupling. They hold for this slab and coverage, and the slab's size wasn't varied for this case.", "A surface that earlier steps prepared may not be in its lowest form. ", "In tests on other adsorbates, a slab of six layers bound them less strongly than this one, by a mean 0.09 eV in r²SCAN+rVV10 (1 to 11%)."], "doubts": ["Some of these results are doubtful; see the notes after them."], "reacting_bonds": {"mechanism_searched": "A proton moves from NH to NH₂, which leaves as NH₃.", "site_and_mechanism": "directly", "bonds_to_form": ["N92–H110"], "bonds_to_break": ["N93–H110"], "bonds_free_to_break_or_stay": ["N92–Ti80", "N92–Ti84"]}, "outcome": "One saddle was found on the path. The step's largest rise is from the path's end to the products apart.", "values": [{"quantity": "barrier, for a later part of the step", "definition": "The energy of the saddle less that of the surface before the step. The path itself starts 0.41 eV above the latter, and no barrier between those two was calculated.", "eV": {"r²SCAN+rVV10": 0.53, "rev-vdW-DF2": 0.46, "RPBE": 0.65}, "agreement": "The slab's 2 methods with dispersion span 0.07 eV, or 13% of r²SCAN+rVV10's value.", "zero_point_term_to_add_eV": {"r²SCAN+rVV10": -0.11}}, {"quantity": "reverse barrier, for a part of the step", "definition": "The energy of the saddle less that of the path's end.", "eV": {"r²SCAN+rVV10": 1.61, "rev-vdW-DF2": 1.58, "RPBE": 1.73}, "agreement": "The slab's 2 methods with dispersion span 0.03 eV, or 2% of r²SCAN+rVV10's value.", "zero_point_term_to_add_eV": {"r²SCAN+rVV10": -0.18}}, {"quantity": "largest rise", "definition": "Each method's own largest rise from one state to a later one, between the reactants and the products, among the states that it calculated. In r²SCAN+rVV10 it's from the path's end to the products apart.", "eV": {"r²SCAN+rVV10": 1.23, "rev-vdW-DF2": 1.1, "RPBE": 0.65}, "agreement": "The slab's 2 methods with dispersion span 0.13 eV, or 11% of r²SCAN+rVV10's value.", "zero_point_term_to_add_eV": {"r²SCAN+rVV10": -0.13}}, {"quantity": "reaction energy", "definition": "The energy of the products apart less that of the surface before the step. It's negative where the step releases energy. The surface after was relaxed from this path's end, and may not be in its lowest form.", "eV": {"r²SCAN+rVV10": 0.15, "rev-vdW-DF2": -0.03, "RPBE": -0.57}, "agreement": "The slab's 2 methods with dispersion lie on both sides of zero, and span 0.18 eV, or 120% of r²SCAN+rVV10's value. RPBE, without dispersion, has the opposite sign to r²SCAN+rVV10.", "zero_point_term_to_add_eV": {"r²SCAN+rVV10": -0.06}}, {"quantity": "reaction energy to the lowest product found", "definition": "The same equation's energy, to the lowest product of a separate search over sites and conformers, which a learned potential proposed and DFT relaxed. No path to that product was calculated. This case's series take this value. Its route or site: directly. In it Ti80 is bonded to N94, N67, N102, N93 and Br107; Ti84 is bonded to N97, N71, N96, N93 and Br107; N93 is bonded to Ti80, Ti84, Ti85, Ti86 and Ti59. The lowest product also has Ti79–Br107, Ti81–Br105, Ti83–Br107, Ti84–Br107 and Ti88–Br109 formed, and Ti85–Br109 and Ti91–Br105 parted, which its energy includes.", "eV": {"r²SCAN+rVV10": 0.09, "rev-vdW-DF2": -0.08, "RPBE": -0.65}, "agreement": "The slab's 2 methods with dispersion disagree on the sign, and span 0.17 eV. RPBE, without dispersion, has the opposite sign to r²SCAN+rVV10."}, {"quantity": "reaction energy before anything leaves", "definition": "The energy of the path's end less that of the surface before the step.", "eV": {"r²SCAN+rVV10": -1.08, "rev-vdW-DF2": -1.12, "RPBE": -1.08}, "agreement": "The slab's 2 methods with dispersion agree on the sign, and span 0.04 eV, or 4% of r²SCAN+rVV10's value. RPBE, without dispersion, has the same sign as r²SCAN+rVV10.", "zero_point_term_to_add_eV": {"r²SCAN+rVV10": 0.07}}, {"quantity": "desorption energy of what leaves", "definition": "The energy of the products apart less that of the path's end. It includes the surface's relaxation afterwards, and no barrier to it was searched for.", "eV": {"r²SCAN+rVV10": 1.23, "rev-vdW-DF2": 1.1, "RPBE": 0.51}, "agreement": "The slab's 2 methods with dispersion agree on the sign, and span 0.13 eV, or 11% of r²SCAN+rVV10's value. RPBE, without dispersion, has the same sign as r²SCAN+rVV10.", "zero_point_term_to_add_eV": {"r²SCAN+rVV10": -0.13}}], "notes": ["rev-vdW-DF2's values are less sure, since the program warned of the path's end (density in vacuum).", "RPBE's values are less sure, since the program warned of the saddle and the path's end (density in vacuum)."], "states": {"about": "All of these are r²SCAN+rVV10's, unless a key names another method. An atom's number is its place in the cell, and a bonded neighbour is any atom within about 1.3 times the sum of the covalent radii, which at a saddle can be a mere contact. Energies count from the surface before the step, with any arriving gas far away. An imaginary wavenumber is from DFT's curvature along a direction that the optimiser's model gave, so its size is a lower limit. Stiff vibrations are the harmonic ones above 1300 cm⁻¹, of the atoms around the reacting bonds alone. Where a molecule has no bound empty level, its LUMO is a state of its box. A d band's centre is taken from 10 eV below the Fermi level to 5 eV above. The dipole is the whole cell's, and is positive where its positive end is on top.", "in_order": [{"state": "the surface before the step", "is": "a minimum", "energy_eV": 0.0, "lengths_Å": {"N92–H110": 4.16, "N93–H110": 1.04, "N92–Ti80": 3.49, "N92–Ti84": 3.55}, "stiff_vibrations_per_cm": [1549, 3152, 3365, 3462], "bonded_neighbours_Å": {"Ti80": "N94 1.96, N102 2.02, N67 2.15, N93 2.19, Br107 2.52", "Ti84": "N97 1.97, N71 1.99, N96 2.03, N93 2.16", "N92": "H108 1.02, H106 1.02, Ti83 2.12, Ti79 2.16", "N93": "H110 1.04, Ti84 2.16, Ti80 2.19, Ti59 2.20, Ti86 2.25, Ti85 2.27", "H110": "N93 1.04"}, "bader_charges_e": {"Ti80": 1.77, "Ti84": 1.7, "N92": -1.38, "N93": -1.75, "H110": 0.42}, "work_function_eV": 4.93, "d_band_centres_from_the_fermi_level_eV": {"Ti80": 0.61, "Ti84": 0.59}, "dipole_e_Å": -1.54}, {"state": "the path's start", "is": "a minimum", "energy_eV": 0.41, "lengths_Å": {"N92–H110": 2.31, "N93–H110": 1.04, "N92–Ti80": 1.92, "N92–Ti84": 4.11}, "other_bonds_since_the_reactants": "Ti79–Br107, Ti81–Br105, Ti83–Br107 and Ti84–Br107 formed, and Ti79–N92, Ti80–Br107, Ti83–N92 and Ti91–Br105 parted"}, {"state": "the saddle", "is": "a saddle", "energy_eV": 0.53, "lengths_Å": {"N92–H110": 1.52, "N93–H110": 1.16, "N92–Ti80": 2.06, "N92–Ti84": 3.84}, "angles_deg": {"N93–H110–N92": 149, "Ti80–N92–H110": 70, "Ti84–N92–H110": 35}, "imaginary_wavenumber_per_cm": 645, "stiff_vibrations_per_cm": [1529, 1579, 3475, 3571], "bonded_neighbours_Å": {"Ti80": "N94 1.98, N102 2.01, N92 2.06, N67 2.22, N93 2.25, H110 2.10, Br107 3.07", "Ti84": "N97 1.98, N71 2.02, N96 2.06, N93 2.13, Br107 2.94", "N92": "H106 1.01, H108 1.01, Ti80 2.06", "N93": "H110 1.16, Ti59 2.13, Ti84 2.13, Ti85 2.17, Ti86 2.23, Ti80 2.25", "H110": "N93 1.16, Ti80 2.10"}, "bader_charges_e": {"Ti80": 1.85, "Ti84": 1.75, "N92": -1.29, "N93": -1.77, "H110": 0.47}, "work_function_eV": 4.47, "dipole_e_Å": -1.25, "other_bonds_since_the_reactants": "Ti79–Br107, Ti81–Br105, Ti83–Br107 and Ti84–Br107 formed, and Ti79–N92, Ti80–Br107, Ti83–N92 and Ti91–Br105 parted"}, {"state": "the path's end", "is": "a minimum", "energy_eV": -1.08, "lengths_Å": {"N92–H110": 1.02, "N93–H110": 2.73, "N92–Ti80": 2.25, "N92–Ti84": 4.01}, "stiff_vibrations_per_cm": [1626, 1637, 3369, 3476, 3539], "bonded_neighbours_Å": {"Ti80": "N94 1.97, N93 2.09, N102 2.10, N67 2.17, N92 2.25", "Ti84": "N97 1.99, N71 2.03, N96 2.10, N93 2.11, Br107 2.96", "N92": "H106 1.01, H108 1.02, H110 1.02, Ti80 2.25", "N93": "Ti59 2.09, Ti80 2.09, Ti84 2.11, Ti85 2.14, Ti86 2.15", "H110": "N92 1.02"}, "bader_charges_e": {"Ti80": 1.82, "Ti84": 1.74, "N92": -1.17, "N93": -1.74, "H110": 0.41}, "work_function_eV": 4.26, "dipole_e_Å": -1.11, "other_bonds_since_the_reactants": "Ti79–Br107, Ti81–Br105, Ti83–Br107 and Ti84–Br107 formed, and Ti79–N92, Ti80–Br107, Ti83–N92 and Ti91–Br105 parted"}, {"state": "the surface after the step", "is": "a minimum", "bonded_neighbours_Å": {"Ti80": "N94 1.99, N67 2.03, N102 2.10, N93 2.10, Br107 2.86", "Ti84": "N97 1.99, N71 2.03, N93 2.10, N96 2.11, Br107 2.87", "N93": "Ti80 2.10, Ti84 2.10, Ti59 2.11, Ti86 2.12, Ti85 2.14"}, "bader_charges_e": {"Ti80": 1.75, "Ti84": 1.74, "N93": -1.75}, "work_function_eV": 4.59, "dipole_e_Å": -1.32, "other_bonds_since_the_reactants": "Ti79–Br107, Ti81–Br105, Ti83–Br107 and Ti84–Br107 formed, and Ti91–Br105 parted"}, {"state": "the leaving gas", "is": "a molecule of NH₃", "lengths_Å": {"N92–H110": 1.01}, "stiff_vibrations_per_cm": [1669, 1669, 3474, 3591, 3592], "bonded_neighbours_Å": {"N92": "H106 1.01, H110 1.01, H108 1.01", "H110": "N92 1.01"}, "bader_charges_e": {"N92": -1.05, "H110": 0.35}, "homo_lumo_gap_eV": {"r²SCAN+rVV10": 6.23}}]}, "structures": {"about": "Positions in Å of the reacting groups and the atoms that hold them, with the vacuum along +z. The minima and saddles are r²SCAN+rVV10's. The slab is periodic in its plane, so two bonded atoms may be printed a cell apart.", "the path's start": "Ti59 2.05 0.40 10.22; N67 0.00 -0.01 10.29; N71 2.48 -1.66 10.27; Ti80 -0.13 0.21 12.66; Ti84 2.63 -1.73 12.28; Ti85 4.25 0.86 12.40; Ti86 1.67 2.58 12.23; N92 0.09 0.60 14.53; N93 2.02 0.36 12.40; N94 -0.45 2.12 12.33; N96 2.92 -3.74 12.38; N97 4.56 -1.28 12.32; N102 -2.07 -0.42 12.39; H106 0.46 0.03 15.27; Br107 0.47 -2.44 14.13; H108 -0.37 1.41 14.93; H110 2.11 0.47 13.43", "the saddle": "Ti59 2.07 0.41 10.24; N67 0.00 -0.01 10.29; N71 2.48 -1.66 10.27; Ti80 -0.14 0.16 12.50; Ti84 2.64 -1.69 12.29; Ti85 4.22 0.85 12.45; Ti86 1.68 2.56 12.24; N92 0.51 0.72 14.38; N93 2.10 0.37 12.37; N94 -0.44 2.11 12.29; N96 2.91 -3.73 12.39; N97 4.57 -1.27 12.32; N102 -2.06 -0.42 12.40; H106 0.78 0.13 15.16; Br107 0.43 -2.39 14.11; H108 0.05 1.55 14.75; H110 1.69 0.61 13.43", "the path's end": "Ti59 2.06 0.40 10.25; N67 0.00 0.00 10.27; N71 2.48 -1.66 10.26; Ti80 -0.03 0.17 12.43; Ti84 2.60 -1.65 12.29; Ti85 4.13 0.85 12.43; Ti86 1.70 2.51 12.22; N92 0.19 0.53 14.64; N93 2.04 0.39 12.33; N94 -0.41 2.10 12.32; N96 2.90 -3.73 12.37; N97 4.55 -1.26 12.33; N102 -2.04 -0.43 12.41; H106 -0.32 -0.11 15.24; Br107 0.47 -2.48 14.17; H108 -0.19 1.45 14.86; H110 1.18 0.50 14.92"}, "notes_on_the_results": {"doubts": ["The search met a form of the surface 0.28 eV below the one that it began from, and energies count from the lower. A state that doesn't share that form may be too high by about as much.", "The path's start lies 0.41 eV above the surface before the step. No path up to it was converged, so a higher saddle may lie there.", "By the path's start N92, Br105 and Br107 have already moved by over 1 Å, with Ti79–Br107, Ti80–N92, Ti81–Br105, Ti83–Br107 and Ti84–Br107 formed, and Ti79–N92, Ti83–N92 and Ti91–Br105 parted. No saddle was located for that, and one may lie higher.", "The program warned of the electronic state or energy of the path's start (density in vacuum).", "The program warned of the electronic state or energy of the path's end (density in vacuum)."]}, "run_times": ["search for the lowest product with the learned potential PET-MAD and D3(BJ), 4 runs (106 to 110 atoms): 177 to 363 s each on 16 vCPUs (AMD EPYC, Intel Xeon).", "r²SCAN+rVV10 relaxation, with the learned potential PET-MAD choosing the steps, 20 runs (104 to 110 atoms): 102 to 713 s each on 16 vCPUs (AMD EPYC, Intel Xeon, Intel Xeon 6975P-C).", "r²SCAN+rVV10 single point, with a search for lower electronic states, 23 runs (104 to 110 atoms): 505 to 2,496 s each on 16 vCPUs (AMD EPYC, AMD EPYC 9755, Intel Xeon).", "r²SCAN+rVV10 relaxation of a molecule in the DFT code, with the learned potential PET-MAD choosing the steps, 3 runs (2 to 4 atoms): 11 to 36 s each on 8 vCPUs (AMD EPYC, Intel Xeon).", "r²SCAN+rVV10 single point of a molecule in the DFT code, with a search for lower electronic states, 3 runs (2 to 4 atoms): 13 to 21 s each on 8 vCPUs (AMD EPYC, AMD EPYC 9755).", "relaxations with the learned potential PET-MAD and D3(BJ), 3 runs (106 to 110 atoms): 178 to 437 s each on 8 vCPUs (AMD EPYC).", "search for the step's paths with the learned potential PET-MAD and D3(BJ) (110 atoms): 1,738 s on 16 vCPUs (AMD EPYC).", "starts for a second search with the learned potential PET-MAD and D3(BJ) (110 atoms): 187 s on 8 vCPUs (AMD EPYC).", "searches for saddles and their ends with a learned potential, and not DFT (110 atoms): 97 s on one shared H100.", "single points on a second search's paths with the learned potential PET-MAD and D3(BJ) (110 atoms): 115 s on 4 vCPUs (AMD EPYC).", "r²SCAN+rVV10 search for saddles and their ends in the DFT code, with the learned potential PET-MAD choosing the steps (110 atoms): 8,707 s on 16 vCPUs (Intel Xeon).", "first guesses at the step's saddles with the learned potential PET-MAD and D3(BJ) (110 atoms): 188 s on 16 vCPUs (AMD EPYC).", "relaxations with a learned potential, and not DFT (106 atoms): 11 s on one shared H100.", "checks of the proposed structures with the learned potential PET-MAD and D3(BJ) (110 atoms): 42 s on 8 vCPUs (AMD EPYC).", "rev-vdW-DF2 single point, with a search for lower electronic states, 2 runs (106 to 110 atoms): 662 to 2,784 s each on 16 vCPUs (Intel Xeon).", "RPBE single point, with a search for lower electronic states, 2 runs (106 to 110 atoms): 434 to 818 s each on 16 vCPUs (Intel Xeon).", "rev-vdW-DF2 single point of a molecule in the DFT code, with a search for lower electronic states (4 atoms): 12 s on 8 vCPUs (AMD EPYC).", "RPBE single point of a molecule in the DFT code, with a search for lower electronic states (4 atoms): 9 s on 8 vCPUs (AMD EPYC).", "rev-vdW-DF2 single points on 3 structures in the DFT code, with a search for lower electronic states (110 atoms): 1,300 s on 16 vCPUs (AMD EPYC).", "RPBE single points on 3 structures in the DFT code, with a search for lower electronic states (110 atoms): 2,153 s on 16 vCPUs (Intel Xeon).", "r²SCAN+rVV10 force constants by finite differences in the DFT code, 4 runs (106 to 110 atoms): 1,889 to 13,635 s each on 16 vCPUs (AMD EPYC, Intel Xeon).", "r²SCAN+rVV10 force constants by finite differences in the DFT code (4 atoms): 50 s on 8 vCPUs (AMD EPYC)."]}